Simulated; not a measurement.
{"property": "adsorption energy beyond DFT", "adsorbate": "SiH4", "adsorbate_name": "silane", "adsorbate_formula": "H4Si", "surface": "a free sheet of graphene", "series": ["Adsorption of the hydrides of Si, P, S and Cl on a free sheet of graphene, changing the element", "Adsorption of the chlorosilanes on a free sheet of graphene, changing the number of Cl", "Adsorption of the methylsilanes on a free sheet of graphene, changing the number of methyl groups", "Adsorption of the dimethylaminosilanes on a free sheet of graphene, changing the number of amino groups", "Adsorption of the compounds SiX4 on a free sheet of graphene, changing the ligands", "Adsorption of the compounds MH4 on a free sheet of graphene, changing the central atom M", "Adsorption of SiH4 on layered materials, changing the material"], "definition": "The energy of the slab with one adsorbate, less those of the relaxed clean slab and the free adsorbate, so that a negative one means binding. It has no zero-point, thermal or spin–orbit term.", "slab": "The sheet has the bulk crystal's lattice, and one atom is held so that it can't drift. Its cell has 50 C, and one adsorbate on one side, which is 0.77 per nm².", "structures": "A value beyond DFT is from single points on r²SCAN+rVV10's lattice and structures, and not at its own minimum. The structure with the adsorbate is the lowest found in which it stays whole, from poses that learned potentials proposed. No atom of it is within bonding distance of the surface, and it has no ordinary hydrogen bond.", "methods": {"RPA": "Exact exchange and the RPA's correlation on PBEsol's orbitals, with PAW, cutoffs of 570 eV for the orbitals and 200 eV for the response, and the DFT code's own corrections for that cutoff and for the mesh. It takes the whole slab, without spin, in a cell 18 Å high, with a shifted 2×2 mesh, and the free adsorbate in a box. The slab has Fermi–Dirac smearing of 0.1 eV.", "the functionals": "Plane-wave PAW DFT, with a dipole correction and Gaussian smearing of 0.2 eV, extrapolated to none. r²SCAN+rVV10 relaxed the slabs at a cutoff of 570 eV with a shifted 3×3 mesh. rev-vdW-DF2 and RPBE-D3 are self-consistent single points on those structures, at 510 eV. D3 is the dftd3 library's, with zero damping for RPBE. The free adsorbate is in a box, at Γ with 0.01 eV of smearing. The DFT code's cutoffs are the middle of a smooth edge, and its single points have its search for lower electronic states. The slab's runs have no spin."}, "known_errors": {"beyond DFT": "This sort of face and adsorbate is unchecked against measurements. Against 7 measured energies of small molecules on graphite, RPA erred by 0.07 eV (24%) on average, nearly all by binding too weakly, which met our marks; r²SCAN+rVV10 erred by 0.01 eV (4%) in the same cases. In tests of convergence alone, a finer mesh or a higher response cutoff moved the RPA by 0.01 eV (1%) on average.", "the functionals": "Against 9 measured energies of hydrocarbons, N₂ and CO on graphite or graphene, r²SCAN+rVV10 passed our check. It missed them by 0.01 eV on average (3% of their mean), and changes between like cases by 0.02 eV (7%). The other methods' errors in the energies were 6% in rev-vdW-DF2 and 6% in RPBE-D3. None of those adsorbates had Si, so this case counts as unchecked. In 76 adsorptions of molecules on silicon and, less often, its oxide and nitride, mostly weak ones, the mean differences from our values corrected to CCSD(T) were 8% (0.05 eV) for r²SCAN+rVV10, 10% for rev-vdW-DF2, 12% for ωB97M-V, 15% for RPBE-D3 and 17% for HSE06-D3. In 70 random cases, two searches that were at least as thorough as this one differed by over 0.05 eV in five (by up to 1.2 eV, or about 50%), and in a sixth only one of them found a minimum with the molecule whole. So a lower structure is missed in a few per cent or more. In 25 cases, 1.3 to 2 times the area moved the energy by 0.02 eV on average (1%), and 0.19 at most. In 27 cases on nine crystalline faces, a slab half as thick again moved it by 0.01 eV on average (1%) and 0.08 at most, but on rutile TiO₂(110) the thickness moved it by up to 0.3 eV (12%)."}, "adsorption_energy_eV": {"RPA": -0.19, "r²SCAN+rVV10": -0.21, "rev-vdW-DF2": -0.21, "RPBE-D3": -0.2}, "agreement": "All the methods agree on the sign.", "structure": {"about": "In Å, from the slab's nearest atom, with z along the outward normal.", "cell_ang": [[12.274, 0.0, 0.0], [-6.137, 10.629, 0.0], [0.0, 0.0, 17.0]], "adsorbate": ["Si 0.02 0.01 3.43", "H 0.02 0.01 4.91", "H -1.20 -0.69 2.94", "H 1.23 -0.69 2.94", "H 0.02 1.41 2.94"], "nearest_atoms_of_the_slab": ["C 0.00 0.00 0.00", "C 1.23 2.13 0.01", "C 2.45 0.00 0.01", "C 1.23 0.71 0.00", "C 0.00 -1.42 0.00", "C -1.23 0.71 0.00", "C 2.45 -1.42 0.02", "C 0.00 2.83 0.01", "C 1.23 -2.13 0.01", "C -1.23 -2.13 0.01", "C -2.45 0.00 0.01", "C -1.23 2.13 0.01", "C -2.45 -1.42 0.01"]}, "run_times": ["the RPA on PBEsol's orbitals, in the DFT code, 2 runs (50 to 55 atoms): 118 to 124 s each on one H200.", "the RPA on PBEsol's orbitals, for the free adsorbate, in the DFT code (5 atoms): 13 s on one H200."]}